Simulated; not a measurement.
{"formula": "CsAg2IBr2", "space_group": "P2_1/m", "property": "orbital make-up of the electronic states", "method": {"name": "r²SCAN+rVV10, with Löwdin's projections of the states", "program": "our DFT code", "known_error": "In our tests on 61 crystals, our DFT code and VASP agreed within 0.05 eV on a centre and 1 point on a share nine times in ten, but another choice of orbitals often changes a share by 10 to 60% of itself, and typically moves a centre by 0.1 eV, or by 0.3 for an early metal's d and 0.7 for a metal's p."}, "notes": ["Our DFT code projects the states on free atoms' orbitals, made orthogonal by Löwdin's method, and our own script averages over energy, so counts and shares are approximate.", "A shell's centre is the mean energy of the middle 80% of its filled states, over all its element's atoms, and its marks are the means around their 10% and 90% points. Its count includes its share of the bonds, so a formally empty shell has one too.", "Energies are from the valence-band top, and states are counted down to −12 eV, or −17 for Cs 5p, I 5p and Br 4p. A shell may have gaps between its marks, so its centre is a mean and needn't be a level. Weight in a distant band can pull a mark far out, and the centre too.", "The shares of the highest filled and the lowest empty state are means over any states that are degenerate with them. Those within 0.3 eV can differ, since a flatter band nearby can outweigh that state.", "The empty d shell of Cs isn't projected on, so the other atoms' shares take in part of that weight.", "These states are calculated without spin–orbit coupling, which would split Br 4p, Cs 5p and I 5p.", "The remaining notes are on the crystal's structure and ground state.", "r²SCAN+rVV10 puts Cu's and Ag's filled d levels too high, so such a compound's gap is typically 1 to 2 eV too narrow, and can close.", "With spin–orbit coupling a gap in r²SCAN+rVV10 is usually too narrow, so it needn't be nearer the real one than the gap without."], "caution": "Some of these results are doubtful; see the notes after them.", "values": {"filled_shells": {"Cs 5p": {"electrons_per_atom": 6.0, "centre_eV": -7.25, "lower_mark_eV": -7.3, "upper_mark_eV": -7.1}, "Ag 4d": {"electrons_per_atom": 9.9, "centre_eV": -2.81, "lower_mark_eV": -3.9, "upper_mark_eV": -0.9}, "I 5p": {"electrons_per_atom": 5.4, "centre_eV": -2.14, "lower_mark_eV": -4.0, "upper_mark_eV": -0.4}, "Br 4p": {"electrons_per_atom": 5.6, "centre_eV": -1.72, "lower_mark_eV": -3.6, "upper_mark_eV": -0.4}}, "shares_within_0.3_eV_of_the_valence_band_top_percent": {"Br 4p": 40, "I 5p": 33, "Ag 4d": 25, "the rest": 1}, "shares_within_0.3_eV_of_the_conduction_band_bottom_percent": {"I 5p": 16, "Br 4p": 8, "Ag 4d": 2, "the rest": 74}, "shares_of_the_highest_filled_state_percent": {"I 5p": 46, "Br 4p": 29, "Ag 4d": 23, "the rest": 1}, "shares_of_the_lowest_empty_state_percent": {"I 5p": 15, "Br 4p": 6, "Ag 4d": 2, "the rest": 78}}, "structure": {"cell": {"a": 8.17, "b": 5.982, "c": 8.655, "beta": 108.31}, "sites": [["Cs", "2e", 0.1594, 0.25, 0.3352], ["Ag", "4f", 0.3934, 0.0005, 0.8315], ["I", "2e", 0.7108, 0.25, 0.9206], ["Br", "2e", 0.1002, 0.25, 0.7325], ["Br", "2e", 0.6228, 0.25, 0.43]], "relaxed_in": "r²SCAN+rVV10", "starting_structure": "a calculated one, made by putting other elements into a structure from the Materials Project or the Crystallography Open Database and relaxing it with the learned potential PET-OMat"}, "ground_state": {"method": "r²SCAN+rVV10", "program": "our DFT code", "energy_above_hull_meV_per_atom": 0, "magnetic_order": "none"}, "notes_on_the_results": {"notes": ["The highest energy at which Cs 5p holds most of the states is −7.16 eV, and the next band begins 2.65 eV above that.", "The rest of the states lies in shells that aren't named, such as most elements' outer s, or in no orbital, as between the atoms. At the conduction-band bottom it is so large that the named shells are a poor description. Most metals' empty p shells aren't projected on, so their neighbours' counts and shares take in part of that weight."]}, "run_times": {"this_property": ["Our DFT code, r²SCAN+rVV10 single point with density of states (12 atoms, 60 k-points, 490-point k-mesh for the density of states): 22 s on 16 vCPUs (AMD EPYC)."]}}